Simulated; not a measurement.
{"fragment": "CH3CH2C(O)CHCHCHC", "formula": "C7H8O", "face": "Ru(0001)", "about": "Part of a network of reactions for the thermal atomic layer deposition of Ru on itself. The slab was cut from the crystal at rev-vdW-DF2's lattice (a = 2.711, c = 4.276 Å), and is 6.4 Å thick, with its lowest 50% of atoms held. In rev-vdW-DF2's tests of this slab with Cl, CO and an adatom, a finer k-mesh than the energies' moved an energy of adsorption by up to 0.01 eV (0.5%), a wider cell (where the site was the same) by 0.01 eV (0.6%), and more held layers by 0.07 eV (3.3%), where the percentages are of those energies' mean size.", "method": "Plane-wave PAW DFT. rev-vdW-DF2 made the structures and vibrations, from starts that learned potentials proposed, and r²SCAN+rVV10, optB88-vdW and RPBE are single points on those structures. optB88-vdW is close kin to rev-vdW-DF2, so their agreement shows little, and RPBE has no dispersion, so it binds large fragments too weakly. A star marks what is adsorbed. Each fragment is alone in its cell on a clean face, where a film that grows is crowded and rough. Energies are electronic, with no zero-point energy unless they say so. The slab is Ru64, with its lowest 32 atoms held, in a cell of 1.02 nm² by 25 Å, with a dipole correction. Its k-mesh is 2×2 shifted for structures and 3×3 shifted for energies, which are extrapolated from a Gaussian smearing of 0.2 eV. Each energy had a search for lower electronic states. rev-vdW-DF2's also tested for a magnet, and the other methods have spin only where it found one. Free molecules and solids were relaxed in rev-vdW-DF2 too, in cells and meshes of their own, and each method has one cutoff for them and the slab. Atoms count as bonded within 1.22 times the sum of their covalent radii plus 0.1 Å, and hollows of different stacking aren't told apart. Wavenumbers are with the slab held still, so by the reduced mass the stretch of a bond to one of its atoms is too low, by up to about half where that atom is much the lighter.", "search": "The learned potential PET-MAD relaxed 64 starts, which were made by docking it at random sites. It then tried 32 changes to the lowest. Another learned potential relaxed 96 more starts. DFT relaxed 5 of the proposed structures.", "known_errors": ["Against 9 binding energies of H, O and small molecules on Ru, Rh and Ir, derived from measurements, the mean absolute error was 0.33 eV (29% of the mean size) in rev-vdW-DF2, 0.49 (43%) in r²SCAN+rVV10, 0.33 (29%) in optB88-vdW and 0.29 (25%) in RPBE. In rev-vdW-DF2, all of them were too strong. RPBE's error is mostly that of NH₃ and two alkanes, which it binds too weakly or not at all. In rev-vdW-DF2, 7 differences between them of over 0.2 eV (0.61 on average) were 25% off, and 100% had the right sign. So rev-vdW-DF2 missed our pass mark (0.2 eV and 25%, with differences under 50% off and 85% right in sign). Trends between faces are barely tested. No measured case had a halogen, a precursor or a large ligand, or was on Mo or a compound.", "A random 75 early fragments were searched again, about three times as hard and from another seed. In rev-vdW-DF2 that found a state over 0.1 eV lower (3% of a mean formation energy) in 6 of them, by at most 0.8 eV. The larger ones among them had had about 50 to 65 starts on PET-MAD, where later ones have 112."], "first_starts_that_became_something_else_on_PET-MAD": {"cyclo[CCH(CHC(CH2CH3)(O))CH]*": 1, "CH3CH2C(O)CHCHCCH*": 1}, "formation_energy_eV": {"reaction": "7 CH4(g) + H2O(g) → CH3CH2C(O)CHCHCHC* + 11 H2(g)", "rev-vdW-DF2": 5.08, "r²SCAN+rVV10": 5.6, "optB88-vdW": 5.19, "RPBE": 8.06, "range": "2.98 eV, 50% of their mean size (0.52 eV without RPBE)", "signs": "agree"}, "in_rev-vdW-DF2": {"bonded": "C to 3 Ru; C to 1 Ru (×3); C to 2 Ru; O to 1 Ru", "bonds_to_the_slab_Å": {"C1–Ru(s)": [2.02, 2.02, 2.1], "C2–Ru(s)": [2.15], "C4–Ru(s)": [2.32, 2.46], "C6–Ru(s)": [2.24], "C8–Ru(s)": [2.46], "O9–Ru(s)": [2.06]}, "own_bonds_Å": {"C1–C2": 1.44, "C2–C4": 1.45, "C4–C6": 1.46, "C6–C8": 1.43, "C8–O9": 1.32, "C8–C10": 1.51, "C10–C13": 1.53}, "bader_charge_e": -1.06, "bader_charges_e": {"C1": -0.5, "C2": -0.08, "C4": -0.15, "C6": -0.11, "C8": 0.61, "O9": -1.06, "C10": 0.03, "C13": 0.03}, "work_function_eV": {"clean": 5.3, "with_it": 4.42}, "d_band_centre_of_the_bonded_atoms_when_clean_eV": -1.46, "largest_move_of_a_slab_atom_Å": 0.13, "wavenumbers_cm-1": "54 81 118 145 171 186 223 297 318 370 384 420 441 476 503 534 609 629 768 781 804 839 955 977 1005 1038 1056 1113 1120 1169 1183 1247 1281 1293 1325 1349 1354 1414 1436 1447 2496 2550 2947 2983 3017 3035 3038 3053", "poses_and_their_eV_above_it_on_the_structures_mesh": [["C to 3 Ru; C to 1 Ru (×3); C to 2 Ru; O to 1 Ru", 0.0], ["C to 3 Ru; C to 1 Ru (×2); C to 2 Ru; O to 1 Ru", 0.03], ["C to 3 Ru; C to 1 Ru (×4); O to 2 Ru", 0.05], ["C to 3 Ru; C to 1 Ru (×4); O to 2 Ru", 0.17]], "structure_Å": "C1 0.00 0.00 1.29; C2 -1.06 -0.51 2.12; H3 -0.92 -1.36 2.80; C4 -2.39 0.05 1.91; H5 -2.44 1.19 1.96; C6 -3.62 -0.65 2.24; H7 -3.53 -1.64 2.70; C8 -4.91 -0.04 2.23; O9 -5.08 1.26 2.05; C10 -6.10 -0.79 2.79; H11 -6.97 -0.76 2.06; H12 -5.85 -1.85 2.94; C13 -6.64 -0.13 4.07; H14 -5.88 -0.15 4.86; H15 -6.91 0.91 3.87; H16 -7.53 -0.67 4.42; Ru(s) -1.42 -0.88 0.03; Ru(s) -0.01 1.60 0.07; Ru(s) 1.36 -0.88 0.10; Ru(s) -2.74 1.55 -0.01; Ru(s) -4.12 -0.89 0.06; Ru(s) -5.44 1.51 0.03"}, "run_times": ["a search for a fragment's poses with the learned potential PET-MAD (80 atoms): 250 s on 16 vCPUs (AMD EPYC).", "relaxations with a learned potential, and not DFT (80 atoms): 18 s on one shared H100.", "rev-vdW-DF2 relaxation of a slab, 6 runs (64 to 80 atoms): 29 to 289 s each on 16 vCPUs (AMD EPYC).", "rev-vdW-DF2 single point on a slab, with a search for lower electronic states, 4 runs (64 to 80 atoms): 18 to 356 s each on 16 vCPUs (AMD EPYC).", "r²SCAN+rVV10 single point on a slab, with a search for lower electronic states, 2 runs (64 to 80 atoms): 115 to 157 s each on 16 vCPUs (AMD EPYC).", "optB88-vdW single point on a slab, with a search for lower electronic states, 2 runs (64 to 80 atoms): 35 to 64 s each on 16 vCPUs (AMD EPYC).", "RPBE single point on a slab, with a search for lower electronic states, 2 runs (64 to 80 atoms): 31 to 32 s each on 16 vCPUs (AMD EPYC).", "rev-vdW-DF2 force constants of an adsorbate by finite differences in the DFT code, 3 runs (80 atoms): 430 to 495 s each on 16 vCPUs (AMD EPYC)."]}